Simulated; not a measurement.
{"title": "Diffusion of In through NiAl, by Al vacancies", "series": ["Guests in NiAl, on the Al site", "In in intermetallic compounds, on a host atom's site"], "method": "Plane-wave PAW DFT in our DFT code, in a neutral periodic cell of the ideal crystal, of fixed size, at 0 K, with no zero-point energy or spin–orbit coupling. The learned potential PET-OMat-S 1.0 proposed starting structures, and gives none of the values. r²SCAN relaxed them with quicker settings: a 2×2×2 k-mesh, a smearing of 0.2 eV, coarser grids, larger cores for a host's late metals, and plane waves that fade out around 390 eV. r²SCAN's energies are single points at those structures, on a 6×6×6 mesh (interpolated from a coarser one) with that cutoff at 510 eV and a search for lower electronic and magnetic states, and are extrapolated from a smearing of 0.1 eV to none. PBEsol, RPBE and optB86b-vdW gave single points on the coarse mesh, with spin only where r²SCAN has moments and with those structures stretched to each one's own lattice, and take r²SCAN's correction for the mesh.", "search": "The potential found 10 forms and tried 51 paths between them. r²SCAN then made 16 relaxations, screened the saddles that could matter by single points, and made 3 climbing-image elastic bands, from bent starts. No saddle's vibrations were calculated. The search allows one vacancy, within 5.2 Å of the guest, and at most one host atom on a wrong site, so it leaves out clusters of vacancies. This is diffusion through the perfect lattice, while in a real film grain boundaries are often much faster.", "definitions": "The migration barrier is the highest saddle of the lowest path found on which the guest can travel without end, over the defect's lowest form. The pair has to travel as a whole, so the vacancy must also get round the guest, or leave it and come back. A binding energy is positive where the two attract. The activation energies are the highest saddle over the lone guest on its site, with and without the cost of making the vacancy, and hold at low temperature while few guests are paired. But where a vacancy costs less than the binding energy, most guests on these sites are paired in equilibrium, so the one with equilibrium vacancies counts from the pair, and equals the migration barrier. Clusters aren't allowed for. A guest that prefers another sort of site has to pay that difference too. A removed host atom goes to a reservoir at either of two limits. Each is where the host meets that pure element (face-centred cubic Ni; face-centred cubic Al) or, if that comes first, where the other element's vacancies cost nothing. Each method has its own limits, which are named as in r²SCAN. These are outer bounds, which ignore antisites, the host's other compounds and any that the guest would form. A relaxation volume is by how much the defect would swell a free crystal, and directions are on the conventional cell's three axes.", "known_errors": "Against measurements, the main method's activation energies with equilibrium vacancies, taken at a pure element's chemical potential or midway between the two and not at these records' narrower limits, were 51% off on average (2.25 eV, and at worst 101% too high, for Mo in MoSi₂) for 10 cases in TiC, ZrC, NbC, NiAl, MoSi₂, TiSi₂, CoSi₂ and TiN, and 9 were too high. That misses our mark for the values. The other functionals erred alike. The cell's size and the search's limits explain a part. The rest, which wasn't tested, is probably that real samples are off stoichiometry, and diffuse by clusters of defects or along boundaries. So diffusion in a real film may be many decades faster. The barrier wasn't checked apart from the other terms. In tests, a final mesh 1.6 times as dense moved 9 barriers by 0.01 eV on average (0.4% of their size, and 0.03 eV at most), and 21 vacancies' formation energies by 0.03 eV on average (1.4% of their size, and 0.13 eV at most). Cells of twice the size moved 14 barriers by 0.09 eV on average (3.0% of their size, and 0.39 eV at most), and 12 vacancies' formation energies by 0.07 eV on average (2.3% of their size, and 0.29 eV at most). VASP in our DFT code's place moved 7 barriers by 0.01 eV on average (0.3% of their size, and 0.02 eV at most), and 4 vacancies' formation energies by 0.01 eV on average (0.3% of their size, and 0.02 eV at most). The search can miss a lower path or form. Of 53 routes that a test searched again, twice as hard and with other potentials, 4 ended with a saddle or a resting form over 0.1 eV lower, and 2 with one that much higher, by up to 23% of the barrier. Binding energies are less sure in proportion. The denser mesh moved 7 of them by 0.03 eV on average (9% of their size, and 0.06 eV at most), and the larger cells moved 10 by 0.04 eV (10%, and 0.14 eV at most).", "doubts": ["Some of these results are doubtful; see the notes after them."], "host": {"name": "NiAl", "structure": "CsCl type", "space_group": "Pm-3m (221)", "r²SCAN lattice constants, Å": [2.864, 2.864, 2.864], "r²SCAN bulk modulus, GPa": 176, "supercell": "108 sites, at least 12.15 Å from their images", "formation energy, eV per atom": {"r²SCAN": -0.67, "PBEsol": -0.67, "RPBE": -0.64, "optB86b-vdW": -0.66}, "r²SCAN mean Bader charges, e": {"Ni": -1.94, "Al": 1.94}, "r²SCAN chemical potentials, in eV from the pure elements'": {"Ni-rich": {"Ni": 0.0, "Al": -1.35}, "Al-rich (where Ni vacancies cost nothing)": {"Ni": -1.06, "Al": -0.29}}}, "values": {"migration barrier, eV": {"r²SCAN": 2.29, "PBEsol": 2.18, "RPBE": 1.93, "optB86b-vdW": 1.99}, "vacancy's formation energy, eV": {"against pure Al": {"r²SCAN": 2.3, "PBEsol": 2.22, "RPBE": 2.09, "optB86b-vdW": 2.13}, "Ni-rich": {"r²SCAN": 0.96, "PBEsol": 0.88, "RPBE": 0.81, "optB86b-vdW": 0.82}, "Al-rich (where Ni vacancies cost nothing)": {"r²SCAN": 2.01, "PBEsol": 2.0, "RPBE": 1.86, "optB86b-vdW": 1.88}}, "activation energy with equilibrium vacancies, eV": {"Ni-rich": {"r²SCAN": 2.83, "PBEsol": 2.68, "RPBE": 2.35, "optB86b-vdW": 2.43}, "Al-rich (where Ni vacancies cost nothing)": {"r²SCAN": 3.88, "PBEsol": 3.8, "RPBE": 3.39, "optB86b-vdW": 3.5}}, "the lone vacancy": "It rebuilds itself, which gains 0.47 eV in r²SCAN with the quicker settings. Empty or shared site: Ni. An atom of Ni stands on a site of Al.", "binding energy of the lowest pair, eV": {"r²SCAN": 0.42, "PBEsol": 0.38, "RPBE": 0.39, "optB86b-vdW": 0.38}, "activation energy at a fixed concentration of vacancies, eV": {"r²SCAN": 1.87, "PBEsol": 1.8, "RPBE": 1.54, "optB86b-vdW": 1.62}, "the path's highest hop that moves the guest": {"in which": "the guest moves 2.61 Å", "its top over the lowest pair, eV": {"r²SCAN": 1.74, "PBEsol": 1.69, "RPBE": 1.4, "optB86b-vdW": 1.52}}, "directions": "That barrier is for travel in all three dimensions.", "agreement": "r²SCAN, PBEsol, RPBE and optB86b-vdW put the migration barrier from 1.93 to 2.29 eV, a spread of 16% of r²SCAN's value."}, "rates": {"about": "Each is log₁₀ of a rate in s⁻¹, as ν exp(−E/kT) with that functional's energy. ν is 5.9 THz, the frequency in a sine-shaped well of the limiting hop's r²SCAN height, length and mass. That leaves out the entropy and the number of equivalent hops, which can add two or more decades, and an error of 0.1 eV is 0.75 decades at 400 °C.", "one pair's passages over the highest saddle": {"100 °C": {"r²SCAN": -18.1, "PBEsol": -16.7, "RPBE": -13.2, "optB86b-vdW": -14.2}, "400 °C": {"r²SCAN": -4.3, "PBEsol": -3.5, "RPBE": -1.6, "optB86b-vdW": -2.2}, "800 °C": {"r²SCAN": 2.0, "PBEsol": 2.5, "RPBE": 3.7, "optB86b-vdW": 3.4}}}, "the lowest form, in r²SCAN": {"form": "The guest is on a site of Al, 0.26 Å from its centre. Empty or shared site: Ni (2.2 Å from the guest). An atom of Ni (2.7 Å from the guest) stands on a site of Al.", "guest's nearest atoms' distances, Å": {"Ni": [2.53, 2.53, 2.58, 2.59, 2.65, 2.65, 2.67, 2.75], "Al": [2.81, 2.81, 3.0, 3.0, 3.08]}, "guest's Bader charge, e": 0.27, "guest's Bader volume, Å³": 16.4, "guest's moment, μB": 0.0, "relaxation volume, Å³": 0.0, "atoms around the guest (x y z from it, Å)": "Ni -1.42 1.68 1.25; Ni 1.68 -1.42 1.25; Ni 1.60 1.60 1.25; Ni -1.37 -1.37 -1.72; Ni -1.35 1.56 -1.66; Ni 1.56 -1.35 -1.66; Ni 0.08 0.08 2.67; Ni 1.55 1.55 -1.65; Al -2.80 0.11 -0.22; Al 0.11 -2.80 -0.22; Al 0.11 2.99 -0.21; Al 2.99 0.11 -0.21; Al 0.11 0.11 -3.08"}, "the highest saddle, in r²SCAN": {"on a hop in which": "an atom of Al moves 2.82 Å", "that atom's nearest atoms' distances, Å": {"Ni": [2.27, 2.28, 2.3, 2.3]}, "guest's nearest atoms' distances, Å": {"Ni": [2.55, 2.55, 2.56, 2.56, 2.61, 2.61, 2.62, 2.62], "Al": [2.85, 2.9, 2.93, 2.93, 2.97, 3.06]}, "guest's Bader charge, e": 0.27, "guest's Bader volume, Å³": 15.4, "guest's moment, μB": 0.0, "relaxation volume, Å³": 7.2, "atoms around the guest (x y z from it, Å)": "Ni -1.51 -1.52 1.37; Ni -1.51 1.52 1.37; Ni 1.48 1.70 1.21; Ni 1.48 -1.70 1.21; Ni 1.47 -1.50 -1.56; Ni 1.47 1.50 -1.56; Ni -1.50 -1.46 -1.58; Ni -1.50 1.46 -1.58; Al 2.85 0.00 -0.04; Al -2.89 0.00 -0.08; Al -0.06 2.93 -0.12; Al -0.06 -2.93 -0.12; Al -0.01 0.00 -2.97; Al 1.34 0.00 2.75"}, "path": {"about": "Energies here are r²SCAN's with the quicker settings, over form A, which is the lowest with the final ones. These hops can be repeated without end, and each round advances the guest by 2.03 Å along [1 0 1] on average.", "forms": {"A": {"energy, eV": 0.0, "form": "The guest is on a site of Al, 0.26 Å from its centre. Empty or shared site: Ni (2.2 Å from the guest). An atom of Ni (2.7 Å from the guest) stands on a site of Al."}, "B": {"energy, eV": 0.7, "form": "The guest is on a site of Al, 0.13 Å from its centre. Empty site: Al (2.7 Å from the guest)."}, "C": {"energy, eV": 0.88, "form": "The guest is on a site of Al, 0.01 Å from its centre. Empty site: Al (4.0 Å from the guest)."}}, "hops": [{"from": "A", "to": "B", "in which": "an atom of Ni moves 2.54 Å", "top, eV": 1.35}, {"from": "B", "to": "C", "in which": "an atom of Al moves 2.82 Å", "top, eV": 2.26}, {"from": "C", "to": "B", "in which": "an atom of Al moves 2.82 Å", "top, eV": 2.26}, {"from": "B", "to": "B", "in which": "the guest moves 2.61 Å", "top, eV": 1.73}, {"from": "B", "to": "A", "in which": "an atom of Ni moves 2.54 Å", "top, eV": 1.35}]}, "notes_on_the_results": {"doubts": ["A host atom's hop limits the path, and atoms can take wrong sites well under its top. Cycles with two host atoms on wrong sites weren't tried, so the barrier is an upper bound."]}, "run_times": ["r²SCAN relaxation of the perfect supercell, in our DFT code (108 atoms): 32 s on 16 vCPUs (AMD EPYC).", "r²SCAN single points at the full cutoff, on the fine mesh with a search for lower electronic states, and on the coarse mesh, in our DFT code, 7 runs (107 to 108 atoms): 854 to 3,161 s each on 16 vCPUs (AMD EPYC, Intel Xeon).", "single points in PBEsol, RPBE, optB86b-vdW, in our DFT code, 4 runs (107 to 108 atoms): 93 to 1,011 s each on 8 vCPUs (AMD EPYC, Intel Xeon).", "relaxations of a reference crystal or molecule in each functional, in our DFT code, 8 runs (1 to 2 atoms): 6 to 23 s each on 8 vCPUs (AMD EPYC, Intel Xeon).", "a search for forms and paths with the learned potential PET-OMat-S 1.0, which only proposes structures (107 atoms): 303 s on 8 vCPUs (Intel Xeon).", "a stretch of the search for the lowest path, which is many r²SCAN relaxations and elastic bands, in our DFT code (107 atoms): 666 s on 16 vCPUs (AMD EPYC).", "a search for single sites' forms with the learned potential PET-OMat-S 1.0, which only proposes structures, 2 runs (107 to 108 atoms): 30 to 195 s each on 4 vCPUs (AMD EPYC).", "r²SCAN relaxations of one site, in our DFT code, 2 runs (107 to 108 atoms): 34 to 54 s each on 8 vCPUs (AMD EPYC)."]}